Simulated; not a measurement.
{"molecule": "Fe(CO)4", "what": "How tetracarbonyliron ionises, takes up an electron and breaks into ions, in the gas", "formula": "C4FeO4", "ligands": {"CO": "carbonyl"}, "about": "Each species is calculated as one molecule in vacuum, in its lowest form found. Molecules are chosen to fill series, and some have never been made.", "series": ["The ions of M(CO)4, in the gas", "The ions of Fe(CO)3L (L neutral), in the gas", "The ions of FeHₙ(CO)4, in the gas", "The ions of FeFₙ(CO)4, in the gas", "The ions of FeClₙ(CO)4, in the gas", "The ions of FeBrₙ(CO)4, in the gas", "The ions of FeIₙ(CO)4, in the gas", "The ions of Fe(CO)ₙ, in the gas", "Ions by the loss of CO from M(CO)4, in the gas", "Ions by the loss of CO from Fe(CO)3L (L neutral), in the gas", "Ions by the loss of L from Fe(CO)3L (L neutral), in the gas", "Ions by the loss of CO from FeHₙ(CO)4, in the gas", "Ions by the loss of CO from FeFₙ(CO)4, in the gas", "Ions by the loss of CO from FeClₙ(CO)4, in the gas", "Ions by the loss of CO from FeBrₙ(CO)4, in the gas", "Ions by the loss of CO from FeIₙ(CO)4, in the gas", "Ions by the loss of CO from Fe(CO)ₙ, in the gas"], "method": {"program": "PySCF 2.15.1, with density fitting. Our own code converges most of its orbitals, by direct minimisation, moves the atoms, and does some of its sums in a faster order.", "structures": "Relaxed in ωB97X-D3(BJ) and def2-TZVP (def2-SVP on C and H past 12 atoms), with core potentials beyond Kr, and with diffuse s and p functions for an anion. Differences of its forces gave the harmonic vibrations. Hirshfeld's charges and spins rest on spherical, spin-restricted Hartree–Fock atoms in their ground configurations, with fractional fillings.", "search": "A neutral's shapes, conformers and spins were searched with the learned potential OrbMol-v2, and then with DFT. Each ion was relaxed in its likely spins, first in def2-SVP, from the neutral's structure, from forms that the potential proposed and, with up to 8 atoms, from stretched and bent ones. It's the lowest form that any start reached, even if its bonds changed. Other isomers weren't searched for, and may lie lower.", "energies": "Differences of single points on those structures, with all electrons and scalar relativity (X2C), in x2c-TZVPPall with diffuse s, p and d functions (on H, x2c-TZVPall with a diffuse s). Each electronic state is the lowest found in ωB97X-D3(BJ), and the other methods start from it. Open shells are unrestricted, and so is a singlet where that was found to lower it. The main method is ωB97M-V, whose VV10 term is added after convergence, and B2GP-PLYP is a double hybrid. Each species has the spin that is lowest in ωB97M-V, unless all three other functionals put another lower. PBE0, and r²SCAN more so, tend to spread a hole or an extra electron too widely, which makes such ions too stable. An anion counts only if it holds its electron, in ωB97M-V and at its own structure, since the energy of one that doesn't depends on the basis.", "CCSD(T)": "On BHandHLYP's determinant of the same state, in x2c-QZVPPall with diffuse s to f functions (on H, x2c-TZVPPall with diffuse s and p). The empty orbitals are cut to the natural ones with fillings over about 10⁻⁴, and MP2 adds the rest. The valence is correlated, with the outer core of groups 1 to 12 and the filled d shell of groups 13 and 14. It isn't extrapolated to a complete basis.", "shared_terms": "Every method's value includes the same spin–orbit shift, from two-component X2C with Boettger's screening, in a split-valence basis, with 30% exact and 70% non-collinear Slater exchange, whose spin part is scaled where a transition metal's spin would otherwise change. In tests that scaling itself lowered a state by up to 0.14 eV (2% of an ionisation energy), and which states had it isn't recorded. The shift can also miss much of a degenerate level's lowering, which matters most in small radicals of heavy metals. Adiabatic values and thresholds are for 0 K, with the same unscaled zero-point energies. Vertical ones have none. An affinity is positive where the anion lies below the neutral.", "neutrals_whose_search_was_refined_in_PBE0-D3(BJ)_in_dft": ["Fe(CO)4", "Fe(CO)3", "CO"]}, "checks_against_measurements": ["On 24 measured vertical ionisation energies of transition metals' compounds (d⁰ and d¹⁰ halides and oxides, metallocenes and two carbonyls), ωB97M-V is off by a mean of 0.22 eV (2.3%), which passes the limit of 5% that was set beforehand, as do its trends. It had no case like this one, so this counts as unchecked.", "On 23 measured adiabatic ionisation energies of transition metals' compounds (small oxides, carbonyls, Cp compounds and three monofluorides), ωB97M-V is off by a mean of 0.22 eV (2.9%), which passes the limit of 5% that was set beforehand, as do its trends. Its mean signed error is -1.8%, and its largest is 0.68 eV. Its differences between related molecules are 16% off, and 37 of the 38 that are clearly not zero have the right sign. The other methods' mean errors are PBE0-D3(BJ) 2.4% on 23, r²SCAN-D4 2.7% on 23, B2GP-PLYP-D3(BJ) 7.1% on 23, CCSD(T) 1.7% on 14.", "On 36 measured adiabatic electron affinities of transition metals' compounds (mostly oxides and carbonyls, with only two halides), ωB97M-V is off by a mean of 0.20 eV (9.8%), which passes the limit of 12% that was set beforehand, as do its trends. It had no case like this one, so this counts as unchecked.", "On 14 measured vertical detachment energies (two thirds of them of metal halides' closed-shell anions), ωB97M-V is off by a mean of 0.13 eV (2.7%), but that is too few to judge. It gave no value for 1 more. Its mean signed error is -2.0%, and its largest is 0.22 eV. Its differences between related molecules are 17% off, and 5 of the 5 that are clearly not zero have the right sign. The other methods' mean errors are PBE0-D3(BJ) 11.1% on 14, r²SCAN-D4 15.0% on 14, B2GP-PLYP-D3(BJ) 5.4% on 14, CCSD(T) 1.2% on 14.", "On 16 measured thresholds of dissociative ionisation (of halomethanes, three hydrides and three carbonyls), ωB97M-V is off by a mean of 0.25 eV (2.1%), which passes the limit of 3% that was set beforehand, as do its trends. It had no case like this one, so this counts as unchecked.", "Vertical affinities and the other thresholds have no check of their own."], "check_of_the_search": "120 of these molecules, of up to 25 atoms, were drawn at random and calculated again from other starts, with twice the search. Of 63 main-group ones, 59 kept their ionisation energies and adiabatic affinity within 0.05 eV (about 0.5% of an ionisation energy), and in 1 a value changed by over 0.2 eV or only one search found the ion. Of 57 with a transition metal, 54 kept their ionisation energies and adiabatic affinity within 0.05 eV (about 0.5% of an ionisation energy), and in none a value changed by over 0.2 eV or only one search found the ion.", "check_in_a_second_code": "Psi4 1.11 repeated ωB97M-V's single points for 56 small molecules drawn at random, from its own first guess and with no search for the electronic state. Of 99 adiabatic ionisation energies and affinities, 88 agree within 0.02 eV (about 0.2% of an ionisation energy, or 1% of an affinity), and 9 differ by over 0.1 eV. In 8 of those Psi4's total energies are the higher, as they would be if it stopped in a higher state. The median difference is 0.3 meV. ", "doubts": ["Some of these results are doubtful; see the notes after them."], "ionisation": {"vertical_ionisation_energy": {"eV": {"ωB97M-V": 7.89, "PBE0-D3(BJ)": 8.25, "r²SCAN-D4": 8.56, "B2GP-PLYP-D3(BJ)": 8.41, "CCSD(T)": 8.18}, "agreement": "They agree on its sign, and span 0.67 eV (8% of ωB97M-V's).", "of_which_eV": {"spin–orbit": -0.01}}, "adiabatic_ionisation_energy": {"eV": {"ωB97M-V": 6.96, "PBE0-D3(BJ)": 7.29, "r²SCAN-D4": 7.74, "B2GP-PLYP-D3(BJ)": 7.56, "CCSD(T)": 7.44}, "agreement": "They agree on its sign, and span 0.78 eV (11% of ωB97M-V's).", "of_which_eV": {"zero-point": 0.03, "spin–orbit": 0.0}}, "the_ion's_relaxation_from_the_neutral's_structure_in_ωB97M-V_eV": -0.97, "the_orbital_that_is_emptied_in_ωB97M-V": {"percent_on": {"Fe 3d": 54, "C 2p": 19, "O 2p": 9, "C 2s": 9, "Fe 4s": 4, "beyond the free atoms' filled and partly filled shells": 4}, "rms_radius_Å": 1.5, "without_that_electron_it_is_a": "doublet"}}, "attachment": {"vertical_electron_affinity": {"eV": {"ωB97M-V": 1.37, "PBE0-D3(BJ)": 1.53, "r²SCAN-D4": 1.79, "B2GP-PLYP-D3(BJ)": 0.61, "CCSD(T)": 1.5}, "agreement": "They agree on its sign, and span 1.18 eV (86% of ωB97M-V's).", "of_which_eV": {"spin–orbit": 0.0}}, "adiabatic_electron_affinity": {"eV": {"ωB97M-V": 1.92, "PBE0-D3(BJ)": 2.18, "r²SCAN-D4": 2.58, "B2GP-PLYP-D3(BJ)": 2.08, "CCSD(T)": 2.38}, "agreement": "They agree on its sign, and span 0.66 eV (34% of ωB97M-V's).", "of_which_eV": {"zero-point": -0.01, "spin–orbit": 0.0}}, "anion's_vertical_detachment_energy": {"eV": {"ωB97M-V": 2.63, "PBE0-D3(BJ)": 2.84, "r²SCAN-D4": 3.1, "B2GP-PLYP-D3(BJ)": 2.46, "CCSD(T)": 2.96}, "agreement": "They agree on its sign, and span 0.64 eV (24% of ωB97M-V's).", "of_which_eV": {"spin–orbit": 0.0}}, "the_ion's_relaxation_from_the_neutral's_structure_in_ωB97M-V_eV": -0.56, "the_extra_electron's_orbital_in_the_relaxed_anion_in_ωB97M-V": {"percent_on": {"Fe 3d": 51, "C 2p": 26, "O 2p": 17}, "rms_radius_Å": 1.6, "without_that_electron_it_is_a": "triplet"}}, "breaking": {"a_threshold_is": "The least energy that an electron has to bring, for two parts at rest in their lowest forms. An ion can appear later than that, since no barrier or rate of breaking is calculated, and attachment happens only at the molecule's resonances, which aren't calculated either. A negative threshold means that the step gives out energy. To break a bond into neutrals or an ion pair, an electron usually has to excite the molecule first, which can take several eV more than the energy given. Only the breaks that are listed were calculated, and another, such as one within a ligand or the loss of H2 or HX, may need less.", "breaks": [{"parts": [{"species": "Fe(CO)3", "name": "tricarbonyliron", "spins": {"Fe(CO)3": "triplet", "Fe(CO)3⁺": "quartet", "Fe(CO)3⁻": "doublet"}, "in_ωB97M-V_eV": {"adiabatic ionisation energy": 6.62, "adiabatic electron affinity": 1.36}}, {"species": "CO", "name": "carbon monoxide", "spins": {"CO": "singlet", "CO⁺": "doublet"}, "in_ωB97M-V_eV": {"adiabatic ionisation energy": 14.21}, "notes": ["No form of CO⁻ was found that holds its electron and lies less than 1 eV above CO, in ωB97X-D3(BJ) and without zero-point energy."]}], "thresholds": [{"bond dissociation energy at 0 K": "Fe(CO)4 → Fe(CO)3 + CO", "eV": {"ωB97M-V": 1.27, "PBE0-D3(BJ)": 1.44, "r²SCAN-D4": 1.67, "B2GP-PLYP-D3(BJ)": 1.65, "CCSD(T)": 1.6}, "agreement": "They agree on its sign, and span 0.40 eV (31% of ωB97M-V's).", "of_which_eV": {"zero-point": -0.1, "spin–orbit": 0.0}}, {"dissociative ionisation": "e⁻ + Fe(CO)4 → Fe(CO)3⁺ + CO + 2 e⁻", "eV": {"ωB97M-V": 7.89, "PBE0-D3(BJ)": 8.49, "r²SCAN-D4": 9.51, "B2GP-PLYP-D3(BJ)": 8.96, "CCSD(T)": 8.76}, "agreement": "They agree on its sign, and span 1.62 eV (21% of ωB97M-V's).", "of_which_eV": {"zero-point": -0.13, "spin–orbit": 0.0}, "dissociation_energy_of_Fe(CO)4⁺_into_these_in_ωB97M-V_eV": 0.93}, {"dissociative ionisation": "e⁻ + Fe(CO)4 → Fe(CO)3 + CO⁺ + 2 e⁻", "eV": {"ωB97M-V": 15.48, "PBE0-D3(BJ)": 15.42, "r²SCAN-D4": 15.51, "B2GP-PLYP-D3(BJ)": 15.68, "CCSD(T)": 15.6}, "agreement": "They agree on its sign, and span 0.26 eV (2% of ωB97M-V's).", "of_which_eV": {"zero-point": -0.09, "spin–orbit": 0.0}, "dissociation_energy_of_Fe(CO)4⁺_into_these_in_ωB97M-V_eV": 8.52}, {"dissociative attachment": "e⁻ + Fe(CO)4 → Fe(CO)3⁻ + CO", "eV": {"ωB97M-V": -0.09, "PBE0-D3(BJ)": -0.14, "r²SCAN-D4": -0.24, "B2GP-PLYP-D3(BJ)": 0.17, "CCSD(T)": -0.14}, "agreement": "They disagree on its sign, and span 0.41 eV (456% of ωB97M-V's).", "of_which_eV": {"zero-point": -0.1, "spin–orbit": 0.0}, "dissociation_energy_of_Fe(CO)4⁻_into_these_in_ωB97M-V_eV": 1.84}, {"ion pair": "e⁻ + Fe(CO)4 → Fe(CO)3⁻ + CO⁺ + e⁻", "eV": {"ωB97M-V": 14.13, "PBE0-D3(BJ)": 13.84, "r²SCAN-D4": 13.59, "B2GP-PLYP-D3(BJ)": 14.2, "CCSD(T)": 13.85}, "agreement": "They agree on its sign, and span 0.61 eV (4% of ωB97M-V's).", "of_which_eV": {"zero-point": -0.1, "spin–orbit": 0.0}}]}], "notes": ["In ωB97M-V the lowest dissociative ionisation here is e⁻ + Fe(CO)4 → Fe(CO)3⁺ + CO + 2 e⁻, at 7.89 eV. It's the lowest in the other methods too."]}, "structures": [{"species": "Fe(CO)4", "spin": "triplet", "⟨S²⟩_in_ωB97M-V": 2.03, "spins_relaxed": ["singlet", "triplet"], "electronic_energies_of_other_low_spins_over_this_one_eV": {"singlet": {"ωB97M-V": 0.45, "PBE0-D3(BJ)": 0.42, "r²SCAN-D4": 0.29, "B2GP-PLYP-D3(BJ)": -1.11}}, "in_ωB97X-D3(BJ)": {"parts": [{"part": "Fe", "count": 1, "Hirshfeld_charge_e": 0.01, "Hirshfeld_spin": 1.68}, {"part": "CO", "count": 2, "distances_Å": {"Fe–C": 1.842}, "Hirshfeld_charge_e": -0.02, "Hirshfeld_spin": 0.01}, {"part": "CO", "count": 2, "distances_Å": {"Fe–C": 1.872}, "Hirshfeld_charge_e": 0.02, "Hirshfeld_spin": 0.14}], "angles_degrees": {"C–Fe–C": [97, 100, 149]}, "zero_point_energy_eV": 0.876, "atoms_Å": "Fe 0.000 0.000 0.000; C 0.170 -1.743 -0.572; O 0.254 -2.822 -0.924; C -1.833 0.000 0.184; O -2.966 -0.020 0.292; C 0.167 0.897 -1.635; O 0.222 1.396 -2.652; C 0.507 -0.196 1.791; O 0.769 -0.370 2.882"}}, {"species": "Fe(CO)4⁺", "spin": "doublet", "⟨S²⟩_in_ωB97M-V": 0.76, "spins_relaxed": ["doublet", "quartet"], "electronic_energies_of_other_low_spins_over_this_one_eV": {"quartet": {"ωB97M-V": -0.05, "PBE0-D3(BJ)": 0.14, "r²SCAN-D4": 0.5, "B2GP-PLYP-D3(BJ)": 0.3}}, "starts_relaxed": {"by the learned potential": 36, "by DFT": 5}, "in_ωB97X-D3(BJ)": {"parts": [{"part": "Fe", "count": 1, "Hirshfeld_charge_e": 0.2, "Hirshfeld_spin": 1.06}, {"part": "CO", "count": 4, "distances_Å": {"Fe–C": 1.903}, "Hirshfeld_charge_e": 0.2, "Hirshfeld_spin": -0.02}], "angles_degrees": {"C–Fe–C": [90, 180]}, "zero_point_energy_eV": 0.907, "atoms_Å": "Fe 0.000 0.000 0.000; C 1.378 -1.201 -0.530; O 2.190 -1.908 -0.841; C -1.379 1.200 0.530; O -2.191 1.907 0.841; C -0.191 0.579 -1.803; O -0.304 0.919 -2.864; C 0.190 -0.579 1.802; O 0.301 -0.921 2.864"}}, {"species": "Fe(CO)4⁻", "spin": "doublet", "⟨S²⟩_in_ωB97M-V": 0.78, "spins_relaxed": ["doublet", "quartet"], "starts_relaxed": {"by the learned potential": 22, "by DFT": 4}, "in_ωB97X-D3(BJ)": {"parts": [{"part": "Fe", "count": 1, "Hirshfeld_charge_e": -0.16, "Hirshfeld_spin": 0.82}, {"part": "CO", "count": 3, "distances_Å": {"Fe–C": 1.781}, "Hirshfeld_charge_e": -0.22, "Hirshfeld_spin": 0.06}, {"part": "CO", "count": 1, "distances_Å": {"Fe–C": 1.769}, "Hirshfeld_charge_e": -0.18, "Hirshfeld_spin": -0.01}], "angles_degrees": {"C–Fe–C": [98, 118]}, "zero_point_energy_eV": 0.89, "atoms_Å": "Fe 0.000 0.000 0.000; C 0.228 -1.697 -0.489; O 0.319 -2.810 -0.801; C -1.760 -0.020 0.177; O -2.912 -0.034 0.293; C 0.121 1.258 -1.255; O 0.142 2.081 -2.071; C 0.425 0.447 1.671; O 0.646 0.738 2.771"}}], "notes_on_the_results": {"doubts": ["ωB97M-V is 0.87 eV from CCSD(T) for e⁻ + Fe(CO)4 → Fe(CO)3⁺ + CO + 2 e⁻ (and over 0.35 eV for the adiabatic electron affinity and the adiabatic ionisation energy), so the main value is unsure.", "CCSD(T) is unsure, since its triples move it by 1.24 eV for e⁻ + Fe(CO)4 → Fe(CO)3⁺ + CO + 2 e⁻.", "The double hybrid lies 0.76 eV outside the other functionals' range for the vertical electron affinity. Either side may be wrong, as where one determinant describes a species badly.", "The methods disagree on the spin of Fe(CO)4: the singlet is lower in B2GP-PLYP-D3(BJ), by up to 1.11 eV. The relaxed Fe(CO)4 is taken as the triplet in every method.", "In the reference determinant of B2GP-PLYP-D3(BJ), Fe(CO)4 is a mixture of spins (⟨S²⟩ is 2.44, against 2.00 for a pure triplet), which makes B2GP-PLYP-D3(BJ) less sure.", "The methods disagree on the spin of Fe(CO)4⁺: the quartet is lower in ωB97M-V, by up to 0.05 eV. The relaxed Fe(CO)4⁺ is taken as the doublet in every method.", "In the reference determinant of CCSD(T), Fe(CO)4⁻ is a mixture of spins (⟨S²⟩ is 1.12, against 0.75 for a pure doublet), which makes CCSD(T) and B2GP-PLYP-D3(BJ) less sure.", "In the reference determinant of CCSD(T), Fe(CO)3 is a mixture of spins (⟨S²⟩ is 2.20, against 2.00 for a pure triplet), which makes CCSD(T) and B2GP-PLYP-D3(BJ) less sure.", "The methods disagree on the spin of Fe(CO)3⁻: the quartet is lower in B2GP-PLYP-D3(BJ), by up to 0.21 eV. The relaxed Fe(CO)3⁻ is taken as the doublet in every method.", "In the reference determinant of CCSD(T), Fe(CO)3⁻ is a mixture of spins (⟨S²⟩ is 1.29, against 0.75 for a pure doublet), which makes CCSD(T) and B2GP-PLYP-D3(BJ) less sure.", "In the reference determinant of CCSD(T), Fe(CO)4⁻ at the neutral's structure is a mixture of spins (⟨S²⟩ is 1.66, against 0.75 for a pure doublet), which makes CCSD(T) and B2GP-PLYP-D3(BJ) less sure.", "In the reference determinant of B2GP-PLYP-D3(BJ), Fe(CO)4 at the anion's structure is a mixture of spins (⟨S²⟩ is 2.30, against 2.00 for a pure triplet), which makes B2GP-PLYP-D3(BJ) less sure."]}, "run_times": ["ωB97X-D3(BJ) relaxations of a neutral species, with its vibrations, and its single points in four functionals and with spin–orbit coupling, and its ions at that structure, its Hartree–Fock orbitals and its dipole in small fields, in PySCF, 2 runs (7 to 9 atoms): 1,096 to 2,067 s each on 8 vCPUs (AMD EPYC).", "CCSD(T) in a quadruple-zeta basis, in PySCF, 6 runs (9 atoms): 7,057 to 13,241 s each on 32 vCPUs (AMD EPYC).", "search over the ions' shapes, conformers and spins, with the learned potential OrbMol-v2, 2 runs (7 to 9 atoms): 39 to 48 s each on 4 vCPUs (AMD EPYC).", "ωB97X-D3(BJ) relaxations of a cation, with its vibrations, and its single points in four functionals and with spin–orbit coupling, in PySCF, 2 runs (7 to 9 atoms): 1,305 to 1,771 s each on 8 vCPUs (AMD EPYC).", "ωB97X-D3(BJ) relaxations of an anion, with its vibrations, and its single points in four functionals and with spin–orbit coupling, in PySCF, 2 runs (7 to 9 atoms): 2,452 to 3,032 s each on 8 vCPUs (AMD EPYC).", "CCSD(T) in a quadruple-zeta basis, in PySCF, 6 runs (7 atoms): 1,856 to 4,095 s each on 16 vCPUs (AMD EPYC, Intel Xeon).", "ωB97X-D3(BJ) relaxations of a neutral species, with its vibrations, and its single points in four functionals and with spin–orbit coupling, and its ions at that structure, its Hartree–Fock orbitals and its dipole in small fields, in PySCF (2 atoms): 21 s on 4 vCPUs (AMD EPYC).", "CCSD(T) in a quadruple-zeta basis, in PySCF, 2 runs (2 atoms): 7 to 11 s each on 4 vCPUs (AMD EPYC).", "ωB97X-D3(BJ) relaxations of a cation, with its vibrations, and its single points in four functionals and with spin–orbit coupling, in PySCF (2 atoms): 26 s on 4 vCPUs (AMD EPYC).", "ωB97X-D3(BJ) relaxations of an anion, in PySCF (2 atoms): 14 s on 4 vCPUs (AMD EPYC)."]}